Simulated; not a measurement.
{"formula": "La4Ge2Te", "space_group": "I-42d", "property": "magnetic moments under pressure", "method": {"name": "r²SCAN, from cells of slightly less and more volume with the shape and atoms relaxed, at 0 K", "program": "dft", "known_error": "In our tests of r²SCAN on three strongly magnetic metals, the net moment's fall with pressure was within 12% of the measured one in two of them, but three times too small in YFe₂, and in 29 crystals whose d ln m/d ln V was 1 or more, another meta-GGA found no magnetic order in half, and typically differed by a factor of two in the rest."}, "notes": ["The values leave out spin–orbit coupling."], "caution": "Some of these results are doubtful; see the notes after them.", "structure": {"cell": {"a": 9.525, "c": 9.422}, "sites": [["La", "16e", 0.0706, 0.1747, 0.319], ["Ge", "8d", 0.3662, 0.25, 0.125], ["Te", "4a", 0, 0, 0]], "relaxed_in": "r²SCAN", "starting_structure": "a calculated one from the Alexandria database"}, "values": {"log_moment_slope_with_log_volume": null, "hydrostatic_bulk_modulus_GPa": 46.6}, "ground_state": {"method": "r²SCAN", "program": "dft", "energy_above_hull_meV_per_atom": 36, "magnetic_order": "ferromagnetic", "kind_of_order_is_decided_in_this_method": false}, "notes_on_the_results": {"notes": ["With 2% less and more volume (steps of 0.02 in ln V), and the shape and atoms relaxed, in the same magnetic order, the pressure changes by +0.93 and −0.94 GPa, which is a bulk modulus of 46.6 GPa. Each 1% of volume changes a by 0.34% and c by 0.31%.", "The integral of the spin density's size, which is 0.25 μB per atom, changes by −32.22% when squeezed and by +13.67% when stretched. Those make no single slope, as where the spin state changes. The squeezed side alone gives a d ln m/d ln V of 16.11 and the stretched side 6.84, and neither counts as a result.", "The remaining notes are on the crystal's structure and ground state.", "The magnetic order is undecided, since the lowest states are too close to rank with confidence. DFT often gives a metal weak moments that the real one lacks, so this one's may not be real."]}, "run_times": {"this_property": ["r²SCAN relaxation in a fixed cell, 5 runs (14 atoms, 6×6×6 k-mesh, spin-polarised): from 70 s (1 step) to 2.4 min (4 steps) on 16 vCPUs, summing to 8.0 min."]}}